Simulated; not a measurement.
{"formula": "CoP", "space_group": "Pnma", "property": "relaxed structure and ground state", "method": {"name": "r²SCAN+D3", "program": "dft", "in_general": "The crystal is relaxed with density functional theory in a plane-wave PAW code, using r²SCAN+D3, with spin. That is r²SCAN, a meta-GGA functional, with the D3(BJ) correction for dispersion forces. DFT starts from a learned potential's guess (PET-MAD or PET-OMat) where that lies near the starting structure, and from the starting structure too where the guess goes far. A few collinear magnetic orders are tried wherever a moment survives, and the relaxation keeps the starting symmetry unless such an order lowers it. All this is at 0 K, for perfectly ordered crystals, without zero-point energy, spin–orbit coupling or a Hubbard U. D3 adds an attraction between pairs of atoms, whose strength goes by their elements and their numbers of neighbours. It is used with Becke–Johnson damping and without its three-body term. D4 has one, but its pair terms differ too, since they depend on charges and have other fitted numbers. In the binding between layers, chains or molecules, that difference outweighed the triples in about half of 38 crystals that we compared. For some elements the pairs' strength can change abruptly with the number of neighbours, which put steps of up to 75 meV per atom in the energies of their measured crystals as we scaled the cells. Such steps turned up with Cr, Mn, Fe, Co, Ni, Ge, Mo, Tc, Ru, Pd, In, Sn, W, Re, Tl and Pb, though seldom with some of them.", "caveats": ["In our tests, without D3, r²SCAN made most magnetic metals' net moments too large, a few by over half. A weak moment can be several times too large, and even a large one may not be real.", "r²SCAN puts the magnetic metals Cr, Fe and Co too low in energy beside many of their compounds, so one that has been made can seem unstable, most of all where that element is among its competing phases. In our tests, the formation energies of CoSb, Co₂P, Zr₂Co, HfCo₂, FeGe, FeSi and Cr₃Si lay about 0.1 to 0.2 eV per atom above measured ones, but those of Pt's alloys with Cr or Fe (CrPt₃, FePt, FePt₃ and Fe₃Pt) lay about as far below."]}, "notes": ["r²SCAN puts the magnetic metals Cr, Fe and Co too low in energy beside many of their compounds, so one that has been made can seem unstable, most of all where that element is among its competing phases. In our tests, the formation energies of CoSb, Co₂P, Zr₂Co, HfCo₂, FeGe, FeSi and Cr₃Si lay about 0.1 to 0.2 eV per atom above measured ones, but those of Pt's alloys with Cr or Fe (CrPt₃, FePt, FePt₃ and Fe₃Pt) lay about as far below.", "In our tests, without D3, r²SCAN made most magnetic metals' net moments too large, a few by over half. A weak moment can be several times too large, and even a large one may not be real.", "The dispersion term of r²SCAN+D3 can change abruptly with an atom's number of neighbours. As we scaled measured crystals' cells, this put steps of up to 15 meV per atom in the energies of some with Co. We didn't check this crystal or its elements' references for such a step. One could make its cell and energy wrong."], "caution": "Some of these results are doubtful; see the notes after them.", "structure": {"cell": {"a": 4.978, "b": 3.241, "c": 5.51}, "sites": [["Co", "4c", -0.0004, 0.25, 0.2002], ["P", "4c", 0.191, 0.25, 0.581]], "relaxed_in": "r²SCAN+D3", "starting_structure": "a measured one from the Crystallography Open Database", "before_relaxation": {"space_group": "Pnma", "cell": {"a": 5.076, "b": 3.281, "c": 5.599}, "sites": [["Co", "4c", 0.005, 0.25, 0.2], ["P", "4c", 0.19, 0.25, 0.57]]}}, "values": {"volume_Å3_per_atom": 11.11, "density_g_per_cm3": 6.72, "formation_energy_eV_per_atom": -0.565, "band_gap_eV": 0.0, "magnetic_order": "ferromagnetic", "net_spin_moment_μB_per_formula_unit": 0.28, "largest_atomic_spin_moment_μB": 0.3}, "measured": ["Measured at an unlisted temperature: a = 5.076 Å, b = 3.281 Å and c = 5.599 Å (Wyckoff, Crystal Structures, volume 1, 1963; COD 9008928). The relaxed volume is 4.7% smaller. In the measured cell, the relaxed fractional coordinates put every atom within 0.07 Å of its measured place."], "notes_on_the_results": {"notes": ["Relaxed CoP: space group Pnma, 8 atoms in the primitive cell, 11.11 Å³ per atom, 6.72 g/cm³", "Neighbours: Co has 6 P at 2.18 to 2.33 Å and 4 Co (2 at 2.55 and 2 at 2.74 Å) [CoP₆ octahedron, angles 72 to 105°]. P has 6 Co at 2.18 to 2.33 Å.", "Formation energy: −0.565 eV per atom, from ferromagnetic fcc Co (space group Fm-3m; r²SCAN+D3 puts this form 24 meV per atom lower than hcp Co) and black P (space group Cmce; measured enthalpies usually start from red P or else from white P, which lies higher).", "Magnetism: ferromagnetic, with a net moment of 0.28 μB per formula unit (μ₀M = 0.149 T). The moments within atomic spheres, whose radii are about 0.4 of each atom's shortest bond and so grow with it, are Co 0.30 μB. DFT often gives a metal weak moments that the real one lacks, so these may not be real.", "This is the lowest state found from 14 collinear starts. On the structure relaxed from parallel spins, rougher runs with fewer k-points give the states these energies in meV per Co, by the share of Co–Co pairs that are opposed: parallel, 0; half at 2.74 Å and all at 5.51 Å, +7.5; half at 2.74 Å and none at 5.51 Å, +9.4; no moments, +9.9. With each relaxed and with the full k-points, the best other state lies 5.3 meV per Co higher.", "Band gap (r²SCAN+D3): none, so it is a metal. The density of states at the Fermi level, averaged over about 0.1 eV, is 0.31 per eV per atom. Its spin polarisation is 51%, in favour of the majority spin."]}, "run_times": {"this_calculation": ["r²SCAN+D3 single point, 7 runs (8 atoms): from 8 s (90 k-points, spin-polarised) to 23 s (360 k-points, spin-polarised, light settings) on 4 vCPUs, summing to 85 s.", "r²SCAN+D3 single point, 11 runs (spin-polarised): from 5 s (16 atoms, 200 k-points, light settings) to 45 s (32 atoms, 96 k-points, light settings) on 16 vCPUs, summing to 2.4 min.", "r²SCAN+D3 relaxation, 7 runs: from 7 s (8 atoms, 432 k-points, 6 steps) to 41 s (16 atoms, 240 k-points, spin-polarised, 5 steps) on 16 vCPUs, summing to 2.2 min.", "r²SCAN+D3 single point, 2 runs (8 atoms, 360 k-points, spin-polarised, light settings): 50 to 66 s each on 4 vCPUs.", "r²SCAN+D3 single point with band energies (8 atoms, 1,008 k-points, bands at 405 k-points, spin-polarised): 14 s on 16 vCPUs (AMD EPYC).", "s-dftd3, D3 dispersion energies at several volumes (8 atoms): 1 s on 4 vCPUs (AMD EPYC).", "Together these used 91 vCPU-minutes."]}}